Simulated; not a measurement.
{"formula": "RbLiMoO4", "space_group": "Cc", "property": "orbital make-up of the electronic states", "method": {"name": "r²SCAN, with Löwdin's projections of the states", "program": "our DFT code", "known_error": "In our tests on 61 crystals, our DFT code and VASP agreed within 0.05 eV on a centre and 1 point on a share nine times in ten, but another choice of orbitals often changes a share by 10 to 60% of itself, and typically moves a centre by 0.1 eV, or by 0.3 for an early metal's d and 0.7 for a metal's p."}, "notes": ["Our DFT code projects the states on free atoms' orbitals, made orthogonal by Löwdin's method, and our own script averages over energy, so counts and shares are approximate.", "A shell's centre is the mean energy of the middle 80% of its filled states, over all its element's atoms, and its marks are the means around their 10% and 90% points. Its count includes its share of the bonds, so a formally empty shell has one too.", "What a shell has below the lowest energy that is counted, as in the 2s bands of N, O and F, is left out, so its count can be short.", "Energies are from the valence-band top, and states are counted down to −12 eV, or −17 for Rb 4p. A shell may have gaps between its marks, so its centre is a mean and needn't be a level. Weight in a distant band can pull a mark far out, and the centre too.", "The shares of the highest filled and the lowest empty state are means over any states that are degenerate with them. Those within 0.3 eV can differ, since a flatter band nearby can outweigh that state.", "The rest of the states lies in shells that aren't named, such as most elements' outer s, or in no orbital, as between the atoms. Most metals' empty p shells aren't projected on, so their neighbours' counts and shares take in part of that weight.", "These states are calculated without spin–orbit coupling, which would split Rb 4p.", "The remaining notes are on the crystal's structure and ground state.", "In a wide-gap oxide of Ti, V, Nb, Ta, Mo or W, the gap in r²SCAN is typically 0 to 15% below the measured edge of absorption, by our tests."], "structure": {"cell": {"a": 9.717, "b": 5.668, "c": 10.034, "beta": 111.07}, "sites": [["Rb", "4a", 0, 0.2187, 0], ["Li", "4a", 0.1194, 0.2407, 0.3708], ["Mo", "4a", 0.2444, 0.2499, 0.7468], ["O", "4a", 0.1152, 0.0594, 0.7783], ["O", "4a", 0.2022, 0.4546, 0.2739], ["O", "4a", 0.236, 0.2118, 0.5693], ["O", "4a", 0.4243, 0.1851, 0.8661]], "relaxed_in": "r²SCAN", "starting_structure": "a calculated one from the Materials Project"}, "values": {"filled_shells": {"Rb 4p": {"electrons_per_atom": 6.0, "centre_eV": -8.11, "lower_mark_eV": -8.2, "upper_mark_eV": -8.1}, "Mo 4d": {"electrons_per_atom": 3.4, "centre_eV": -3.06, "lower_mark_eV": -3.4, "upper_mark_eV": -2.8}, "O 2p": {"electrons_per_atom": 4.9, "centre_eV": -1.36, "lower_mark_eV": -3.3, "upper_mark_eV": -0.2}}, "shares_within_0.3_eV_of_the_valence_band_top_percent": {"O 2p": 98, "the rest": 2}, "shares_within_0.3_eV_of_the_conduction_band_bottom_percent": {"Mo 4d": 55, "O 2p": 37, "the rest": 8}, "shares_of_the_highest_filled_state_percent": {"O 2p": 99, "the rest": 1}, "shares_of_the_lowest_empty_state_percent": {"Mo 4d": 54, "O 2p": 34, "the rest": 11}}, "ground_state": {"method": "r²SCAN", "program": "our DFT code", "energy_above_hull_meV_per_atom": 0, "magnetic_order": "none"}, "notes_on_the_results": {"notes": ["The highest energy at which Rb 4p holds most of the states is −8.00 eV, and the next band begins 4.40 eV above that."]}, "run_times": {"this_property": ["Our DFT code, r²SCAN single point with density of states (14 atoms, 6×6×6 k-mesh, 12×12×12 k-mesh for the density of states): 68 s on 16 vCPUs (AMD EPYC)."]}}